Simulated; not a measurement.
{"formula": "CaMgP2O7", "space_group": "P-1", "property": "point defect", "of": {"defect": "V on Mg's site"}, "method": {"name": "HSE06 supercell at one k-point, with the atoms held where r²SCAN left them after a search in PBEsol, and corrected for its size", "program": "VASP 6.6.1, with our DFT code for the band gap and the permittivities, and pydefect 0.10.1 for the correction", "known_error": "Twelve levels of V to Ni in five semiconductors, none an oxide or halide, lay 0.2 eV too near the valence band on average and up to 0.75."}, "notes": ["Charges from +3 to −3 were calculated, in a supercell of 88 atoms whose images lie 9.5 Å apart. There, at one mean-value k-point, away from Γ, VASP relaxed 42 defect structures with PBEsol, and then, with r²SCAN, the best at each charge that the defect held. A relaxation stops, often at its first step in the second functional, once it is predicted to gain under 4 meV more in the first or 8 meV in the second, and that gain is counted. One that runs out of steps may have up to 50 meV left. The size correction (after Kumagai and Oba) uses a static permittivity of 6.8 to 10.7 by axis.", "Where V has a partly filled d or f shell, its levels are less sure, since its structures and spins come from semilocal functionals, and a hybrid too can misplace such a shell.", "Only the nearest neighbours are listed, so longer bonds may be left out.", "The remaining notes are on the crystal's structure and ground state.", "The gap in r²SCAN is typically 20 to 30% too narrow, by our tests."], "caution": "Some of these results are doubtful; see the notes after them.", "structure": {"cell": {"a": 6.437, "b": 6.531, "c": 6.622, "alpha": 66.14, "beta": 87.03, "gamma": 82.52}, "sites": [["Ca", "2i", 0.14, 0.2313, 0.3203], ["Mg", "2i", 0.3512, 0.4017, 0.7251], ["P", "2i", 0.142, 0.7307, 0.2493], ["P", "2i", 0.3709, 0.8615, 0.8276], ["O", "2i", 0.029, 0.3949, 0.7828], ["O", "2i", 0.066, 0.8838, 0.3631], ["O", "2i", 0.2195, 0.8947, 0.0169], ["O", "2i", 0.2716, 0.7066, 0.7534], ["O", "2i", 0.3283, 0.5542, 0.3646], ["O", "2i", 0.3743, 0.1023, 0.6575], ["O", "2i", 0.4158, 0.244, 0.063]], "relaxed_in": "r²SCAN", "starting_structure": "a guess, made by putting other elements into another crystal's structure, and relaxing or resizing it with learned potentials"}, "values": {"host_band_gap_eV": 7.22, "stable_charges": [2, 1, 0, -3], "further_charges_may_be_stable": true, "transition_levels": [{"charges": "+2/+1", "above_valence_band_eV": 1.0, "below_conduction_band_eV": 6.22}, {"charges": "+1/0", "above_valence_band_eV": 3.25, "below_conduction_band_eV": 3.97}, {"charges": "0/-3", "above_valence_band_eV": 6.46, "below_conduction_band_eV": 0.75}]}, "ground_state": {"method": "r²SCAN", "program": "our DFT code", "energy_above_hull_meV_per_atom": 0, "magnetic_order": "none"}, "notes_on_the_results": {"notes": ["VASP then ran HSE06 on seven of the defect's structures and on the perfect cell, with the atoms held. Those are the states that were stable in r²SCAN or might become so, with any other spin that lay lowest in PBEsol but that neither of the two could hold, and the hybrid hasn't tested any other charge. The valence-band top is the perfect cell's highest level, moved by r²SCAN's step from its k-point to the true top, and the gap of 7.2 eV is HSE06's by our DFT code.", "The study in r²SCAN has these doubts. At a charge of +3, but for the move of the valence-band top to HSE06's, holes are bound hardly more deeply than in the perfect crystal, if at all, and may lie on the host. So that charge isn't counted. Whether a charge more positive than +2 is stable isn't known, since that turns on an energy that this method can't give. The hybrid ran only on its structures, so a level beside a charge of +3 isn't settled here either.", "As the Fermi level rises through the gap, the defect's charge goes from +2 to +1, then 0, then −3. (+2/+1) lies 1.00 eV above the valence-band top and 6.22 eV below the conduction-band bottom. (+1/0) lies 3.25 eV above the valence-band top and 3.97 eV below the conduction-band bottom. (0/−3) lies 6.46 eV above the valence-band top and 0.75 eV below the conduction-band bottom. It takes more than one electron at once (negative U), and there the charge −1 lies 0.60 eV higher and −2 lies 0.40 eV higher.", "Counting from the valence-band top, the study from r²SCAN's energies, in the same gap, has (+3/+2) at 0.24 eV; (+2/+1) at 1.48 eV; (+1/0) at 3.37 eV; (0/−3) at 6.26 eV. Not all of that study's levels are settled.", "At a charge of +2, with one unpaired electron and 90% of the atoms' spin on one V, it has 6 O at 1.84 to 2.05 Å, where Mg had 6 O at 2.07 to 2.19 Å. At a charge of +1, with two unpaired electrons and 97% of the atoms' spin on one V, it has 6 O at 1.98 to 2.10 Å, where Mg had 6 O at 2.07 to 2.19 Å. At a charge of 0, with three unpaired electrons and 99% of the atoms' spin on one V, it has 6 O at 2.13 to 2.20 Å, where Mg had 6 O at 2.07 to 2.19 Å. At a charge of −3, with two unpaired electrons and 93% of the atoms' spin on one V, it has 3 O at 1.82 to 2.30 Å, where Mg had 6 O at 2.07 to 2.19 Å (of which 3 O are now 2.30 to 3.37 Å away), and lies 0.9 Å off the site, and one O atom has moved 1.3 Å off its site.", "In the study in r²SCAN, the last electron at a charge of −3 is bound hardly more deeply, if at all, than one that traps itself in the perfect crystal, which gains 1.15 eV with its self-interaction avoided. So it may belong or pass to the host, and that charge may not be stable. HSE06 often makes so wide a gap too narrow, by a few tenths of an eV or, in the widest, by over 2 eV, so levels may lie further from one edge or both than is given, and one just inside the true gap may be missed."]}, "run_times": {"this_property": ["Our DFT code, r²SCAN single point (22 atoms, 48 k-points): 14 s on 4 vCPUs (AMD EPYC).", "Our DFT code, HSE06 single point with band energies (22 atoms, 3×3×3 k-mesh, bands at 1 k-point): 82 s on 16 vCPUs (AMD EPYC).", "Our DFT code, r²SCAN single point with band energies (22 atoms, 80 k-points, bands at 4 k-points): 12 s on 16 vCPUs (AMD EPYC).", "Our DFT code, r²SCAN DFPT Γ-point phonons, permittivity and Born charges with their ground state (22 atoms, 48 k-points, further k-points of its own for the field's response): 58 s on 16 vCPUs (AMD EPYC).", "pydefect, finite-size charge corrections, 51 runs: 2 to 3 s each on 4 vCPUs, summing to 2.0 min.", "Its runs, timed or not, include those on the perfect crystal, and the semilocal search for the defect's structures."]}}